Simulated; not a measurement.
{"formula": "Zr3Ta3N", "space_group": "Fd-3m", "property": "electric field gradients and quadrupole couplings", "method": {"name": "r²SCAN", "program": "dft", "known_error": "In our tests on 74 crystals, 83 quadrupole couplings of various elements lay typically 10% from the measured ones, and within 25% four times in five, though small ones can be far off."}, "notes": ["The gradients are for atoms at rest. Vzz is the tensor's principal value of largest size. A coupling is the size of eQVzz/h, for the isotope's tabulated quadrupole moment Q (Stone, IAEA, INDC(NDS)-0833, 2021). A site's number counts its element's sites in the structure's order.", "Spin–orbit coupling is left out, which can move the gradients at and beside Ta. In our tests it moved some heavy elements' by next to nothing, and Bi's in Bi₂Se₃ by over half."], "caution": "Some of these results are doubtful; see the notes after them.", "values": {"sites": {"Zr": {"Vzz_1e21_V_per_m2": 5.48, "asymmetry": 0.99, "isotope": "91Zr", "quadrupole_coupling_size_MHz": 23.3, "highest_NQR_line_MHz": 6.18}, "Ta1": {"Vzz_1e21_V_per_m2": 15.6, "asymmetry": 0.0, "isotope": "181Ta", "quadrupole_coupling_size_MHz": 1198, "highest_NQR_line_MHz": 257}, "Ta2": {"Vzz_1e21_V_per_m2": null}, "N": {"Vzz_1e21_V_per_m2": 0.63, "asymmetry": 0.0, "Vzz_axis": "along ⟨111⟩", "isotope": "14N", "quadrupole_coupling_size_MHz": 0.309, "highest_NQR_line_MHz": 0.232}}}, "structure": {"origin_choice": 2, "cell": {"a": 12.623}, "sites": [["Zr", "48f", 0.4407, 0.125, 0.125], ["Ta", "16c", 0, 0, 0], ["Ta", "32e", 0.2081, 0.2081, 0.2081], ["N", "16d", 0.5, 0.5, 0.5]], "relaxed_in": "r²SCAN", "starting_structure": "a calculated one from the Alexandria database"}, "ground_state": {"method": "r²SCAN", "program": "dft", "energy_above_hull_meV_per_atom": 85, "magnetic_order": "none"}, "notes_on_the_results": {"notes": ["In 10²¹ V/m², Vzz comes out as −2.82 (asymmetry 0.00) at Ta2. That isn't given as a value, since it changes much with the k-points.", "Among the atoms of N, Vzz lies along 4 different directions.", "By Löwdin's projections, N's p orbital along the axis of Vzz holds 1.39 electrons, and the two across it 1.41 each on average. These counts move charge from anions to cations, so they compare only between sites with like neighbours, and to about 0.03 electron. In our tests an imbalance of under 0.2 electron followed the gradient poorly.", "At Zr and Ta1, a coarser mesh of k-points may change the gradient by up to a quarter, or by 0.04 × 10²¹ V/m² where it is small.", "Where the asymmetry is near 1, Vzz's sign and axis say little."]}, "run_times": {"this_property": ["r²SCAN single point with electric field gradients (28 atoms, 6×6×6 k-mesh): 18 s on 16 vCPUs (Intel Xeon).", "r²SCAN single point with electric field gradients (28 atoms, 5×5×5 k-mesh): 24 s on 4 vCPUs (Intel Xeon).", "r²SCAN single point (28 atoms, 6×6×6 k-mesh): 20 s on 16 vCPUs (Intel Xeon).", "Together these used 12 vCPU-minutes."]}}